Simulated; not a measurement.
{"formula": "Eu2Be2SiO7", "space_group": "P-42_1m", "property": "orbital make-up of the electronic states", "method": {"name": "r²SCAN, with Löwdin's projections of the states", "program": "our DFT code", "known_error": "In our tests on 61 crystals, our DFT code and VASP agreed within 0.05 eV on a centre and 1 point on a share nine times in ten, but another choice of orbitals often changes a share by 10 to 60% of itself, and typically moves a centre by 0.1 eV, or by 0.3 for an early metal's d and 0.7 for a metal's p."}, "notes": ["Our DFT code projects the states on free atoms' orbitals, made orthogonal by Löwdin's method, and our own script averages over energy, so counts and shares are approximate.", "A shell's centre is the mean energy of the middle 80% of its filled states, over all its element's atoms, and its marks are the means around their 10% and 90% points. Its count includes its share of the bonds, so a formally empty shell has one too.", "What a shell has below the lowest energy that is counted, as in the 2s bands of N, O and F, is left out, so its count can be short.", "Energies are from the valence-band top, and states are counted down to −12 eV. A shell may have gaps between its marks, so its centre is a mean and needn't be a level. Weight in a distant band can pull a mark far out, and the centre too.", "The shares of the highest filled and the lowest empty state are means over any states that are degenerate with them. Those within 0.3 eV can differ, since a flatter band nearby can outweigh that state.", "The rest of the states lies in shells that aren't named, such as most elements' outer s, or in no orbital, as between the atoms. Most metals' empty p shells aren't projected on, so their neighbours' counts and shares take in part of that weight.", "The d shell of Eu is wide enough to take in part of the neighbours' states, so its weight in the filled states can be too high.", "These states are calculated without spin–orbit coupling, which would split Eu 4f.", "The remaining notes are on the crystal's structure and ground state.", "r²SCAN puts Eu's filled 4f levels too high, which narrows the gap of a compound of divalent Eu or closes it, and its volume can be 5% too small. It also binds trivalent Eu too weakly, by about 0.6 eV for each Eu atom beyond its usual error, in our test against measurement.", "Beside the open 4f shell of trivalent Ce, Eu or Yb, the gap in r²SCAN usually opens at the 4f levels, and was 4 to 8 times too narrow in our tests on five oxides.", "r²SCAN can choose the wrong magnetic order, or give one to a crystal that really has none."], "caution": "The crystal's structure or ground state is in some doubt; see the notes after the results.", "values": {"filled_shells": {"Eu 5d": {"electrons_per_atom": 1.1, "centre_eV": -2.95, "lower_mark_eV": -5.4, "upper_mark_eV": -1.2}, "Eu 4f": {"electrons_per_atom": 6.2, "centre_eV": -1.06, "lower_mark_eV": -1.9, "upper_mark_eV": -0.4}, "Si 3p": {"electrons_per_atom": 0.9, "centre_eV": -4.97, "lower_mark_eV": -5.9, "upper_mark_eV": -3.2}, "O 2p": {"electrons_per_atom": 5.0, "centre_eV": -2.79, "lower_mark_eV": -5.4, "upper_mark_eV": -1.0}}, "shares_within_0.3_eV_of_the_valence_band_top_percent": {"Eu 4f": 55, "O 2p": 40, "Eu 5d": 1, "the rest": 3}, "shares_within_0.3_eV_of_the_conduction_band_bottom_percent": {"Eu 4f": 86, "O 2p": 12, "Eu 5d": 1, "the rest": 1}, "shares_of_the_highest_filled_state_percent": {"O 2p": 53, "Eu 4f": 42, "Eu 5d": 2, "the rest": 3}, "shares_of_the_lowest_empty_state_percent": {"Eu 4f": 96, "O 2p": 3, "Eu 5d": 1, "the rest": 1}, "other_spins_edge_below_the_valence_band_top_eV": 0.67, "other_spins_edge_above_the_conduction_band_bottom_eV": 3.92, "top_and_bottom_have_opposite_spins": false}, "structure": {"cell": {"a": 7.378, "c": 4.833}, "sites": [["Eu", "4e", 0.1604, 0.6604, 0.4941], ["Be", "4e", 0.3639, 0.8639, 0.0396], ["Si", "2a", 0, 0, 0], ["O", "2c", 0, 0.5, 0.8267], ["O", "4e", 0.3587, 0.8587, 0.711], ["O", "8f", 0.0802, 0.1631, 0.8073]], "relaxed_in": "r²SCAN", "starting_structure": "a calculated one from the Alexandria database"}, "ground_state": {"method": "r²SCAN", "program": "our DFT code", "energy_above_hull_meV_per_atom": 0, "magnetic_order": "ferromagnetic", "kind_of_order_is_decided_in_this_method": false}, "notes_on_the_results": {"notes": ["The remaining notes are on the crystal's structure and ground state.", "Its Eu has a moment of about 6 μB, which marks it as trivalent, or nearly so. The real trivalent ion has no moment in its ground state, since its orbital moment, which is left out here, cancels its spin. r²SCAN also puts its one empty majority-spin 4f level at or just above the Fermi level, which closes any real gap or makes it far too narrow.", "The magnetic order is undecided, since the lowest states are too close to rank with confidence.", "The gap depends on the order: in r²SCAN and on the same k-points, another state, with a net moment of 6.0 μB per formula unit, has a gap that is 0.30 eV wider."]}, "run_times": {"this_property": ["Our DFT code, r²SCAN single point with density of states (24 atoms, 96 k-points, 768-point k-mesh for the density of states, spin-polarised): 2.8 min on 16 vCPUs (Intel Xeon)."]}}